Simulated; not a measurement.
{"formula": "Au3SbS3", "space_group": "R3c", "property": "point defect", "of": {"defect": "Se on S's site"}, "method": {"name": "HSE06 supercell at one k-point, with the atoms held where r²SCAN left them after a search in PBEsol, and corrected for its size", "program": "VASP 6.6.1, with our DFT code for the band gap and the permittivities, and pydefect 0.10.1 for the correction"}, "notes": ["Charges from +2 to −2 were calculated, in a supercell of 56 atoms whose images lie 11.0 Å apart. There, at one mean-value k-point, away from Γ, VASP relaxed 16 defect structures with PBEsol, and then, with r²SCAN, the best at each charge that the defect held. A relaxation stops, often at its first step in the second functional, once it is predicted to gain under 4 meV more in the first or 8 meV in the second, and that gain is counted. One that runs out of steps may have up to 50 meV left. The size correction (after Kumagai and Oba) uses a static permittivity of 11.7 to 12.6 by axis.", "An electron that might trap itself beside it wasn't sought. Only the nearest neighbours are listed, so longer bonds may be left out.", "The remaining notes are on the crystal's structure and ground state.", "The gap in r²SCAN is typically 20 to 30% too narrow, by our tests."], "caution": "The crystal's structure or ground state is in some doubt; see the notes after the results.", "structure": {"cell": {"a": 10.952, "c": 9.267}, "sites": [["Au", "18b", 0.0628, 0.281, 0], ["Sb", "6a", 0, 0, 0.3147], ["S", "18b", 0.2102, 0.4445, 0.831]], "relaxed_in": "r²SCAN", "starting_structure": "a guess, made by putting other elements into another crystal's structure, and relaxing or resizing it with learned potentials"}, "values": {"host_band_gap_eV": 2.01, "stable_charges": [0], "transition_levels": []}, "ground_state": {"method": "r²SCAN", "program": "our DFT code", "energy_above_hull_meV_per_atom": 3, "magnetic_order": "none"}, "notes_on_the_results": {"notes": ["VASP then ran HSE06 on two of the defect's structures and on the perfect cell, with the atoms held. Those are the states that were stable in r²SCAN or might become so, and the hybrid hasn't tested any other charge. The valence-band top is the perfect cell's highest level, moved by r²SCAN's step from its k-point to the true top, and the gap of 2.0 eV is HSE06's by our DFT code. These values leave out spin–orbit coupling, which narrows the ground state's gap by 0.09 eV.", "The defect is neutral at every Fermi level, with no level found in the gap. No positive state was found to be stable in the gap. No negative state was found to be stable in the gap (though the crossing (0/−2) lies only 0.27 eV inside the conduction band).", "Counting from the valence-band top, the study from r²SCAN's energies, in the same gap, has no level in the gap.", "At a charge of 0, it has 2 Au at 2.44 Å and 1 Sb at 2.68 Å, where S had 2 Au at 2.32 Å and 1 Sb at 2.53 Å.", "The remaining notes are on the crystal's structure and ground state.", "Learned potentials relaxed some other structures of this formula and put them higher, and DFT didn't calculate them, so one may still be lower."], "on_the_method": {"known_error": "This sort of defect wasn't checked systematically, but donors' levels deeper than 0.1 eV were 0.3 eV from measured ones on average, and anion vacancies' 0.5 eV."}}, "run_times": {"this_property": ["Our DFT code, r²SCAN single point (14 atoms, 54 k-points): 14 s on 4 vCPUs (Intel Xeon).", "Our DFT code, HSE06 single point with band energies (14 atoms, 54 k-points, bands at 4 k-points): 2.9 min on 16 vCPUs (Intel Xeon).", "Our DFT code, r²SCAN single point with band energies (14 atoms, 4×4×4 k-mesh, bands at 4 k-points): 12 s on 4 vCPUs (Intel Xeon).", "Our DFT code, r²SCAN DFPT Γ-point phonons, permittivity and Born charges with their ground state (14 atoms, 54 k-points, further k-points of its own for the field's response): 61 s on 16 vCPUs (AMD EPYC).", "pydefect, finite-size charge corrections, 15 runs: 2 to 3 s each on 4 vCPUs (AMD EPYC), summing to 41 s.", "Its runs, timed or not, include those on the perfect crystal, and the semilocal search for the defect's structures."]}}